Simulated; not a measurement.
{"formula": "Ba2EuTaO6", "space_group": "R-3", "property": "magnetic ordering temperature, exchange couplings and magnons", "method": {"name": "r²SCAN+U (U = 5.4 eV on Eu) linear response, with a classical Monte Carlo", "program": "The DFT code and UppASD 6.0.2", "known_error": "Our tests had too few crystals with such spins to give its error."}, "notes": ["These values belong to the calculated collinear order, which may well not be the real one, and another order would have others.", "The spins are turned slightly, with all the electrons free to relax, and the energy is mapped on E = −Σ J e·e over pairs of unit vectors, so a positive J favours parallel spins.", "The response is on a k-mesh of 125 points, with 112 empty bands and a smearing of 0.05 eV.", "The Curie–Weiss temperature is much rougher than an ordering temperature, and can have the wrong sign where couplings compete.", "With the same couplings, quantum spins S would have mean-field and Curie–Weiss temperatures (S + 1)/S times as large as these classical ones.", "The model leaves out the spins' dipolar energy, which matters where they order at a few kelvin.", "With a U the couplings and magnons may still be too strong. Classical spins order too low, which can hide that in the temperature.", "The values leave out spin–orbit coupling.", "The remaining notes are on the crystal's structure and ground state.", "r²SCAN puts Eu's filled 4f levels too high, which narrows the gap of a compound of divalent Eu or closes it, and its volume can be 5% too small. It also binds trivalent Eu too weakly, by about 0.6 eV for each Eu atom beyond its usual error, in our test against measurement.", "Beside the open 4f shell of trivalent Ce, Eu or Yb, the gap in r²SCAN usually opens at the 4f levels, and was 4 to 8 times too narrow in our tests on five oxides.", "r²SCAN can choose the wrong magnetic order, or give one to a crystal that really has none."], "caution": "Some of these results are doubtful; see the notes after them.", "values": {"curie_temperature_K": null}, "structure": {"cell": {"a": 6.053, "c": 14.618}, "sites": [["Ba", "6c", 0, 0, 0.2512], ["Eu", "3a", 0, 0, 0], ["Ta", "3b", 0, 0, 0.5], ["O", "18f", 0.0258, 0.4693, 0.2453]], "relaxed_in": "r²SCAN", "starting_structure": "a guess, made by putting other elements into another crystal's structure, and relaxing or resizing it with learned potentials"}, "ground_state": {"method": "r²SCAN", "program": "dft", "energy_above_hull_meV_per_atom": 0, "magnetic_order": "ferromagnetic", "kind_of_order_is_decided_in_this_method": false}, "notes_on_the_results": {"notes": ["None of the figures below is given as a value, since its Eu has the moment of the trivalent ion, whose real orbital moment cancels its spin, so that the real crystal may lack the model's spins on Eu.", "In this calculation it is an insulator. Its spins are Eu 6.00 μB, with what they induce around them.", "The chief couplings in meV, each with the first atom's number of such neighbours: Eu–Eu +0.01 (6 at 6.00 Å), +0.01 (6 at 6.05 Å), −0.04 (6 at 8.52 Å).", "All of one atom's couplings add up to: Eu −0.06 meV. The model fades them out between 7 and 14 Å, and each sum is of the faded ones, though the chief couplings are given whole.", "Cooled in UppASD, the model ends in another collinear order, 0.13 meV per spin below this order. In that state the Eu–Eu pairs at 6.00 Å that are parallel in this order have a mean cosine of −1.00, and the Eu–Eu pairs at 8.52 Å that are parallel in this order have a mean cosine of −1.00.", "In a classical Monte Carlo (UppASD) the cooled state orders at 0.57 K, against 0.77 K in mean field. That state isn't the collinear order that was calculated. Couplings from small turns may not hold so far from the calculated order, so they suggest only that turning some spins would lower it. The order's stiffness depends on distant couplings, which fade out of the model between 7 and 14 Å, so the Monte Carlo's figure is rough. The Curie–Weiss temperature is −0.24 K for these classical spins.", "In our tests this response put near neighbours' couplings up to about 4 meV too far in favour of the order that it started from. With couplings as weak as these, that can decide whether the order is stable, and raise its temperature and its magnons' energies and speeds.", "The remaining notes are on the crystal's structure and ground state.", "Its Eu has a moment of about 6 μB, which marks it as trivalent, or nearly so. The real trivalent ion has no moment in its ground state, since its orbital moment, which is left out here, cancels its spin. r²SCAN also puts its one empty majority-spin 4f level at or just above the Fermi level, which closes any real gap or makes it far too narrow.", "The magnetic order is undecided, since the lowest states are too close to rank with confidence.", "The gap depends on the order: in r²SCAN and on the same k-points, another state, with opposed spins and no net moment, has a gap that is 0.06 eV wider."]}, "run_times": {"this_property": ["r²SCAN+U single point (10 atoms, 98 k-points, spin-polarised, light settings): 17 s on 4 vCPUs (Intel Xeon).", "r²SCAN+U single point with exchange couplings (10 atoms, 5×5×5 k-mesh, spin-polarised): 74 s on 16 vCPUs (Intel Xeon).", "UppASD, classical Heisenberg Monte Carlo temperature scan with the model's ground state (1 spin and 39 couplings per cell, supercells of some thousands of spins): 35 s on 16 vCPUs (AMD EPYC).", "Together these used 30 vCPU-minutes."]}}